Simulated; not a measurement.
{"series": "Wet etching by HF, with 3 further water molecules: Si–NHSiH₃, with OH or F on the centre", "what_changes": "the number of F groups on the centre", "about": "These values are gathered from the members' own records, and the series may have further members that aren't given here. A pair of members is compared in the methods that have both. The methods disagree on it if two put it in opposite orders, each by more than any stated margin, and it's otherwise too close to tell if one is within that margin. Signs are counted likewise. A percentage is null where the mean size is within the margin. Agreement between methods doesn't show that they're right.", "quantities": [{"quantity": "the free-energy barrier at 25 °C, in kJ/mol, as the largest rise from the separate reactants, their complex or an intermediate", "methods_and_checks": ["Each cluster is a free molecule, whose name gives the bond that breaks after a dash, or as atoms 1 and 2 of its SMILES, and one step's rate isn't a film's etch rate. The functionals' values are def2-TZVPD single points by PySCF 2.15.1, in SMD water unless another continuum is named, on B3LYP-D4's structures, which a learned potential proposed, and with B3LYP-D4's vibrations. Any CCSD(T) is Psi4 1.11's DLPNO, with MP2's correction to the basis limit and ωB97M-V's solvation. The separate reactants are the cluster alone, and the etchant with its waters, each at 1 mol/L but for water, which is pure. Every method's barrier is along the path whose top is the lowest found by ωB97M-V, though it may start from a minimum beside that path, and every method's highest free energy is on that same path, which needn't be the lowest by the other methods. These calculations missed their check against measurements. ωB97M-V's barriers are 13 kJ/mol (17%) off on average for molecules in water, and order 49 of 53 clearly different pairs rightly, but its differences are about as far off as the measured ones are large. Against films' etch rates it's 27 kJ/mol (30%) off for Si, Ge and their compounds, and 44 (54%) too low for metals' oxides. It orders only 24 of 35 clear pairs of films rightly, and wrongly makes nitride faster than silica in dilute HF, and Ge slower than Si in H₂O₂."], "members": [{"member": "Si(OH)₃–NHSiH₃", "note": "Associative.", "ωB97M-V": 46.3, "PBE0-D3(BJ)": 49.4, "r²SCAN-D4": 39.7, "LC-ωPBE-D3(BJ)": 49.3, "CCSD(T)": 53.7, "ωB97M-V in C-PCM": 48.4}, {"member": "Si(OH)₂F–NHSiH₃", "note": "Associative.", "ωB97M-V": 40.9, "PBE0-D3(BJ)": 41.6, "r²SCAN-D4": 33.2, "LC-ωPBE-D3(BJ)": 41.7, "CCSD(T)": 51.9, "ωB97M-V in C-PCM": 51.8}, {"member": "Si(OH)F₂–NHSiH₃", "note": "Associative.", "ωB97M-V": 34.8, "PBE0-D3(BJ)": 36.3, "r²SCAN-D4": 27.8, "LC-ωPBE-D3(BJ)": 36.7, "CCSD(T)": 44.8, "ωB97M-V in C-PCM": 41.5}, {"member": "SiF₃–NHSiH₃", "note": "Associative.", "ωB97M-V": 45.7, "PBE0-D3(BJ)": 41.4, "r²SCAN-D4": 40.6, "LC-ωPBE-D3(BJ)": 47.4, "CCSD(T)": 47.2, "ωB97M-V in C-PCM": 54.7}], "agreement": {"margin": 4.0, "all methods": {"on_each_member's_sign": {"agree": 4, "disagree": 0}, "on_each_pair's_order": {"agree": 2, "disagree": 2, "too_close_to_tell": 2}}, "PBE0-D3(BJ) against ωB97M-V": {"on_each_member's_sign": {"agree": 4, "disagree": 0}, "on_each_pair's_order": {"agree": 4, "disagree": 0, "too_close_to_tell": 2}, "mean_difference": 0.25, "mean_absolute_difference_as_percent_of_the_mean_size": 5.7, "mean_absolute_difference_in_changes_between_members_as_percent_of_their_mean_size": 58.5}, "r²SCAN-D4 against ωB97M-V": {"on_each_member's_sign": {"agree": 4, "disagree": 0}, "on_each_pair's_order": {"agree": 5, "disagree": 0, "too_close_to_tell": 1}, "mean_difference": -6.6, "mean_absolute_difference_as_percent_of_the_mean_size": 15.7, "mean_absolute_difference_in_changes_between_members_as_percent_of_their_mean_size": 20.9}, "LC-ωPBE-D3(BJ) against ωB97M-V": {"on_each_member's_sign": {"agree": 4, "disagree": 0}, "on_each_pair's_order": {"agree": 5, "disagree": 0, "too_close_to_tell": 1}, "mean_difference": 1.85, "mean_absolute_difference_as_percent_of_the_mean_size": 4.4, "mean_absolute_difference_in_changes_between_members_as_percent_of_their_mean_size": 17.3}, "CCSD(T) against ωB97M-V": {"on_each_member's_sign": {"agree": 4, "disagree": 0}, "on_each_pair's_order": {"agree": 2, "disagree": 1, "too_close_to_tell": 3}, "mean_difference": 7.48, "mean_absolute_difference_as_percent_of_the_mean_size": 17.8, "mean_absolute_difference_in_changes_between_members_as_percent_of_their_mean_size": 79.1}, "ωB97M-V in C-PCM against ωB97M-V": {"on_each_member's_sign": {"agree": 4, "disagree": 0}, "on_each_pair's_order": {"agree": 3, "disagree": 0, "too_close_to_tell": 3}, "mean_difference": 7.18, "mean_absolute_difference_as_percent_of_the_mean_size": 17.1, "mean_absolute_difference_in_changes_between_members_as_percent_of_their_mean_size": 73.0}}}, {"quantity": "the path's highest free energy above the separate reactants at 25 °C, in kJ/mol", "methods_and_checks": ["Each cluster is a free molecule, whose name gives the bond that breaks after a dash, or as atoms 1 and 2 of its SMILES, and one step's rate isn't a film's etch rate. The functionals' values are def2-TZVPD single points by PySCF 2.15.1, in SMD water unless another continuum is named, on B3LYP-D4's structures, which a learned potential proposed, and with B3LYP-D4's vibrations. Any CCSD(T) is Psi4 1.11's DLPNO, with MP2's correction to the basis limit and ωB97M-V's solvation. The separate reactants are the cluster alone, and the etchant with its waters, each at 1 mol/L but for water, which is pure. Every method's barrier is along the path whose top is the lowest found by ωB97M-V, though it may start from a minimum beside that path, and every method's highest free energy is on that same path, which needn't be the lowest by the other methods. These calculations missed their check against measurements. ωB97M-V's barriers are 13 kJ/mol (17%) off on average for molecules in water, and order 49 of 53 clearly different pairs rightly, but its differences are about as far off as the measured ones are large. Against films' etch rates it's 27 kJ/mol (30%) off for Si, Ge and their compounds, and 44 (54%) too low for metals' oxides. It orders only 24 of 35 clear pairs of films rightly, and wrongly makes nitride faster than silica in dilute HF, and Ge slower than Si in H₂O₂."], "members": [{"member": "Si(OH)₃–NHSiH₃", "ωB97M-V": 46.3, "PBE0-D3(BJ)": 49.4, "r²SCAN-D4": 39.7, "LC-ωPBE-D3(BJ)": 49.3, "CCSD(T)": 53.7, "ωB97M-V in C-PCM": 48.4}, {"member": "Si(OH)₂F–NHSiH₃", "ωB97M-V": 40.9, "PBE0-D3(BJ)": 41.6, "r²SCAN-D4": 33.2, "LC-ωPBE-D3(BJ)": 41.7, "CCSD(T)": 51.9, "ωB97M-V in C-PCM": 51.8}, {"member": "Si(OH)F₂–NHSiH₃", "ωB97M-V": 34.8, "PBE0-D3(BJ)": 36.3, "r²SCAN-D4": 27.8, "LC-ωPBE-D3(BJ)": 36.7, "CCSD(T)": 44.8, "ωB97M-V in C-PCM": 41.5}, {"member": "SiF₃–NHSiH₃", "ωB97M-V": 33.0, "PBE0-D3(BJ)": 34.3, "r²SCAN-D4": 27.2, "LC-ωPBE-D3(BJ)": 34.9, "CCSD(T)": 41.8, "ωB97M-V in C-PCM": 37.8}], "agreement": {"margin": 4.0, "all methods": {"on_each_member's_sign": {"agree": 4, "disagree": 0}, "on_each_pair's_order": {"agree": 4, "disagree": 0, "too_close_to_tell": 2}}, "PBE0-D3(BJ) against ωB97M-V": {"on_each_member's_sign": {"agree": 4, "disagree": 0}, "on_each_pair's_order": {"agree": 5, "disagree": 0, "too_close_to_tell": 1}, "mean_difference": 1.65, "mean_absolute_difference_as_percent_of_the_mean_size": 4.3, "mean_absolute_difference_in_changes_between_members_as_percent_of_their_mean_size": 16.1}, "r²SCAN-D4 against ωB97M-V": {"on_each_member's_sign": {"agree": 4, "disagree": 0}, "on_each_pair's_order": {"agree": 5, "disagree": 0, "too_close_to_tell": 1}, "mean_difference": -6.77, "mean_absolute_difference_as_percent_of_the_mean_size": 17.5, "mean_absolute_difference_in_changes_between_members_as_percent_of_their_mean_size": 13.3}, "LC-ωPBE-D3(BJ) against ωB97M-V": {"on_each_member's_sign": {"agree": 4, "disagree": 0}, "on_each_pair's_order": {"agree": 5, "disagree": 0, "too_close_to_tell": 1}, "mean_difference": 1.9, "mean_absolute_difference_as_percent_of_the_mean_size": 4.9, "mean_absolute_difference_in_changes_between_members_as_percent_of_their_mean_size": 14.3}, "CCSD(T) against ωB97M-V": {"on_each_member's_sign": {"agree": 4, "disagree": 0}, "on_each_pair's_order": {"agree": 4, "disagree": 0, "too_close_to_tell": 2}, "mean_difference": 9.3, "mean_absolute_difference_as_percent_of_the_mean_size": 24.0, "mean_absolute_difference_in_changes_between_members_as_percent_of_their_mean_size": 26.1}, "ωB97M-V in C-PCM against ωB97M-V": {"on_each_member's_sign": {"agree": 4, "disagree": 0}, "on_each_pair's_order": {"agree": 4, "disagree": 0, "too_close_to_tell": 2}, "mean_difference": 6.12, "mean_absolute_difference_as_percent_of_the_mean_size": 15.8, "mean_absolute_difference_in_changes_between_members_as_percent_of_their_mean_size": 61.5}}}, {"quantity": "the free energy of the whole reaction with the neutral reagent, between separate molecules with no explicit water at 25 °C, in kJ/mol", "methods_and_checks": ["Each cluster is a free molecule, whose name gives the bond that breaks after a dash, or as atoms 1 and 2 of its SMILES, and one step's rate isn't a film's etch rate. The functionals' values are def2-TZVPD single points by PySCF 2.15.1, in SMD water unless another continuum is named, on B3LYP-D4's structures, which a learned potential proposed, and with B3LYP-D4's vibrations. Any CCSD(T) is Psi4 1.11's DLPNO, with MP2's correction to the basis limit and ωB97M-V's solvation. The separate reactants are the cluster alone, and the etchant with its waters, each at 1 mol/L but for water, which is pure.", "Against eight measured equilibria, ωB97M-V's net reactions are 28 kJ/mol (109%) too favourable for the four in which HF replaces a borate's OH, and 6 (47%) off on average for the rest.", "Against the NBS tables (Wagman et al., J. Phys. Chem. Ref. Data 11, Suppl. 2, 1982), ωB97M-V in SMD hydrates a lone HF 14 kJ/mol (43%) too weakly, and a water 4 kJ/mol (16%) too strongly, which by itself makes the side with HF too high."], "members": [{"member": "Si(OH)₃–NHSiH₃", "ωB97M-V": -71.6, "PBE0-D3(BJ)": -68.0, "r²SCAN-D4": -76.7, "LC-ωPBE-D3(BJ)": -66.6, "CCSD(T)": -71.5, "ωB97M-V in C-PCM": -73.3}, {"member": "Si(OH)₂F–NHSiH₃", "ωB97M-V": -64.5, "PBE0-D3(BJ)": -61.2, "r²SCAN-D4": -70.2, "LC-ωPBE-D3(BJ)": -59.4, "CCSD(T)": -65.1, "ωB97M-V in C-PCM": -66.2}, {"member": "Si(OH)F₂–NHSiH₃", "ωB97M-V": -52.2, "PBE0-D3(BJ)": -49.2, "r²SCAN-D4": -58.7, "LC-ωPBE-D3(BJ)": -46.4, "CCSD(T)": -54.6, "ωB97M-V in C-PCM": -54.2}, {"member": "SiF₃–NHSiH₃", "ωB97M-V": -42.2, "PBE0-D3(BJ)": -39.2, "r²SCAN-D4": -49.1, "LC-ωPBE-D3(BJ)": -36.0, "CCSD(T)": -45.0, "ωB97M-V in C-PCM": -45.2}], "agreement": {"margin": 4.0, "all methods": {"on_each_member's_sign": {"agree": 4, "disagree": 0}, "on_each_pair's_order": {"agree": 6, "disagree": 0}}, "PBE0-D3(BJ) against ωB97M-V": {"on_each_member's_sign": {"agree": 4, "disagree": 0}, "on_each_pair's_order": {"agree": 6, "disagree": 0}, "mean_difference": 3.22, "mean_absolute_difference_as_percent_of_the_mean_size": 5.6, "mean_absolute_difference_in_changes_between_members_as_percent_of_their_mean_size": 2.1}, "r²SCAN-D4 against ωB97M-V": {"on_each_member's_sign": {"agree": 4, "disagree": 0}, "on_each_pair's_order": {"agree": 6, "disagree": 0}, "mean_difference": -6.05, "mean_absolute_difference_as_percent_of_the_mean_size": 10.5, "mean_absolute_difference_in_changes_between_members_as_percent_of_their_mean_size": 6.2}, "LC-ωPBE-D3(BJ) against ωB97M-V": {"on_each_member's_sign": {"agree": 4, "disagree": 0}, "on_each_pair's_order": {"agree": 6, "disagree": 0}, "mean_difference": 5.53, "mean_absolute_difference_as_percent_of_the_mean_size": 9.6, "mean_absolute_difference_in_changes_between_members_as_percent_of_their_mean_size": 4.3}, "CCSD(T) against ωB97M-V": {"on_each_member's_sign": {"agree": 4, "disagree": 0}, "on_each_pair's_order": {"agree": 6, "disagree": 0}, "mean_difference": -1.42, "mean_absolute_difference_as_percent_of_the_mean_size": 2.6, "mean_absolute_difference_in_changes_between_members_as_percent_of_their_mean_size": 10.4}, "ωB97M-V in C-PCM against ωB97M-V": {"on_each_member's_sign": {"agree": 4, "disagree": 0}, "on_each_pair's_order": {"agree": 6, "disagree": 0}, "mean_difference": -2.1, "mean_absolute_difference_as_percent_of_the_mean_size": 3.6, "mean_absolute_difference_in_changes_between_members_as_percent_of_their_mean_size": 4.2}}}]}